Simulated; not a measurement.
{"formula": "Ta2V3Co", "space_group": "R-3m", "property": "relaxed structure and formation energy", "method": {"name": "r²SCAN", "program": "dft", "known_error": "On magnetic metals in our tests, it missed measured formation enthalpies by 0.08 eV per atom and volumes by 2% on average. Its competing phases and elements may have used any of our builds. Put on one zero, their energies agreed within 0.13 meV per atom in nine of ten, but about one magnetic run in fifty ended in another state."}, "notes": ["A learned potential took the relaxation's first steps, and DFT finished it. No distortion of lower symmetry was looked for, except any that an order of spins or orbitals brings, so the crystal may be unstable against one.", "The values with spin–orbit coupling rest on a further run, with no atom moved and the spins started along c. All the others leave it out.", "The hull is built from a list of measured and predicted phases of these elements, in the same method. Most of those were relaxed by a learned potential and then loosely by DFT, which in a few left the potential's cell as it was.", "In our tests the cohesive energies of 22 transition metals missed by 0.4 eV per atom on average, and a compound carries its elements' errors in proportion.", "The states at the Fermi level are averaged over about 0.1 eV.", "The formation energy is relative to bcc Ta, bcc V and ferromagnetic fcc Co (lower in r²SCAN than its usual form).", "r²SCAN puts the magnetic metals Cr, Fe and Co too low in energy beside many of their compounds, so one that has been made can seem unstable, most of all where that element is among its competing phases. In our tests, the formation energies of CoSb, Co₂P, Zr₂Co, HfCo₂, FeGe, FeSi and Cr₃Si lay about 0.1 to 0.2 eV per atom above measured ones, but those of Pt's alloys with Cr or Fe (CrPt₃, FePt, FePt₃ and Fe₃Pt) lay about as far below.", "r²SCAN can give a metal moments that are too large, or that the real one lacks, and can choose the wrong order."], "structure": {"cell": {"a": 4.956, "c": 12.165}, "sites": [["Ta", "6c", 0, 0, 0.3728], ["V", "9d", 0.5, 0, 0.5], ["Co", "3a", 0, 0, 0]], "relaxed_in": "r²SCAN", "before_relaxation": {"source": "a calculated one from the Alexandria database", "space_group": "R-3m", "cell": {"a": 4.949, "c": 12.327}, "sites": [["Ta", "6c", 0, 0, 0.3727], ["V", "9d", 0.5, 0, 0.5], ["Co", "3a", 0, 0, 0]]}}, "values": {"formation_energy_eV_per_atom": -0.166, "energy_above_hull_meV_per_atom": 20, "cohesive_energy_eV_per_atom": 5.94, "band_gap_eV": 0.0, "states_at_fermi_level_per_eV_per_atom": 0.77, "unenhanced_sommerfeld_coefficient_mJ_per_K2_per_mol_of_atoms": 1.81, "density_g_per_cm3": 11.04, "volume_Å3_per_atom": 14.38, "magnetic_order": "ferromagnetic", "kind_of_order_is_decided_in_this_method": true, "net_moment_μB_per_formula_unit": 1.53, "formation_energy_with_spin_orbit_eV_per_atom": -0.169, "band_gap_with_spin_orbit_eV": 0.0, "states_at_fermi_level_with_spin_orbit_per_eV_per_atom": 0.76, "dimensions_of_bonding": 3, "is_polar": false, "nearest_neighbours_Å": {"V–Co": 2.48, "V–V": 2.48, "Ta–V": 2.89}, "neighbours": {"Ta": "9 V (3 at 2.89 and 6 at 2.92 Å), 3 Co at 2.90 Å and 4 Ta (3 at 3.02 and 1 at 3.10 Å)", "V": "4 V at 2.48 Å, 2 Co at 2.48 Å and 6 Ta (2 at 2.89 and 4 at 2.92 Å) [icosahedron]", "Co": "6 V at 2.48 Å and 6 Ta at 2.90 Å [icosahedron]"}, "lowest_mixture_of_other_formulas": [{"formula": "Ta4V7Co", "space_group": "C2", "share_of_atoms": 0.8, "formation_energy_eV_per_atom": -0.183, "structure_is_from": "our own calculations"}, {"formula": "TaVCo2", "space_group": "Fm-3m", "share_of_atoms": 0.133, "formation_energy_eV_per_atom": -0.193, "structure_is_from": "our own calculations"}, {"formula": "TaCo", "space_group": "Pm-3m", "share_of_atoms": 0.067, "formation_energy_eV_per_atom": -0.207, "structure_is_from": "the Materials Project"}], "energy_above_that_mixture_meV_per_atom": 20}, "notes_on_the_results": {"notes": ["Another structure of this formula, one from our own calculations in space group P6_3/mmc, lies 9 meV per atom below the crystal. That structure has a formation energy of −0.175 eV per atom and 14.3 Å³ per atom, and is listed with 12 atoms in its primitive cell. On its own mesh of k-points, that structure's gap is zero in r²SCAN.", "The relaxed crystal is itself among the listed phases, one built by analogy with a form of Ta₂V₃Mn."]}, "run_times": {"relaxation_and_ground_state": ["The learned potential PET-OMat, first guess at the structure, which DFT may not use (6 atoms): 11 s on 4 vCPUs (AMD EPYC).", "r²SCAN single point, 8 runs: from 8 s (6 atoms, 5×5×5 k-mesh, spin-polarised) to 28 s (12 atoms, 256 k-points, spin-polarised, light settings) on 4 vCPUs (AMD EPYC), summing to 2.3 min.", "r²SCAN single point, 6 runs (12 atoms, spin-polarised): from 14 s (512 k-points) to 43 s (256 k-points, light settings) on 16 vCPUs, summing to 2.7 min.", "r²SCAN relaxation, 2 runs (spin-polarised, 5 steps): 9 s (6 atoms, 432 k-points) and 22 s (12 atoms, 512 k-points) on 16 vCPUs (AMD EPYC).", "r²SCAN single point with band energies (6 atoms, 1,024 k-points, bands at 247 k-points, spin-polarised): 17 s on 16 vCPUs (AMD EPYC).", "r²SCAN single point with density of states (6 atoms, 6×6×6 k-mesh, 12×12×12 k-mesh for the density of states, spin-polarised): 16 s on 4 vCPUs (AMD EPYC).", "r²SCAN+SOC single point with density of states (6 atoms, 6×6×6 k-mesh, 12×12×12 k-mesh for the density of states): 27 s on 16 vCPUs (AMD EPYC).", "Together these used 74 vCPU-minutes."]}}